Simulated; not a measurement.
{"formula": "La3MgPd2", "space_group": "P4/mmm", "property": "orbital make-up of the electronic states", "method": {"name": "r²SCAN, with Löwdin's projections of the states", "program": "our DFT code", "known_error": "In our tests on 61 crystals, our DFT code and VASP agreed within 0.05 eV on a centre and 1 point on a share nine times in ten, but another choice of orbitals often changes a share by 10 to 60% of itself, and typically moves a centre by 0.1 eV, or by 0.3 for an early metal's d and 0.7 for a metal's p."}, "notes": ["Our DFT code projects the states on free atoms' orbitals, made orthogonal by Löwdin's method, and our own script averages over energy, so counts and shares are approximate.", "A shell's centre is the mean energy of the middle 80% of its filled states, over all its element's atoms, and its marks are the means around their 10% and 90% points. Its count includes its share of the bonds, so a formally empty shell has one too.", "Energies are from the Fermi level, and states are counted down to −12 eV, or −17 for La 5d. A shell may have gaps between its marks, so its centre is a mean and needn't be a level. Weight in a distant band can pull a mark far out, and the centre too.", "Densities of states are of both spins, and are converged to about 5%, except beside narrow peaks and in dips. Those at the Fermi level are averaged over about 0.1 eV, so beside a steep edge they take in its tail.", "The rest of the states lies in shells that aren't named, such as most elements' outer s, or in no orbital, as between the atoms. Most metals' empty p shells aren't projected on, so their neighbours' counts and shares take in part of that weight.", "The d shell of La is wide enough to take in part of the neighbours' states, so its weight in the filled states and at the Fermi level can be too high.", "The f shell of La is empty in the free atom, so its count is mixed in from other states, and its weight in the filled states and at the Fermi level depends much on the projection."], "values": {"filled_shells": {"La 5d": {"electrons_per_atom": 2.3, "centre_eV": -1.88, "lower_mark_eV": -3.8, "upper_mark_eV": -0.2}, "La 4f": {"electrons_per_atom": 0.2, "centre_eV": -1.75, "lower_mark_eV": -3.6, "upper_mark_eV": -0.2}, "Pd 4d": {"electrons_per_atom": 9.2, "centre_eV": -3.28, "lower_mark_eV": -3.8, "upper_mark_eV": -2.5}}, "states_at_the_fermi_level_per_eV_per_atom": 0.85, "mean_states_per_eV_per_atom_in_ranges_from_the_fermi_level": {"−1.5 to 0 eV": 0.55, "−0.3 to 0 eV": 0.75, "0 to 0.3 eV": 1.09, "0 to 1.5 eV": 1.22}, "shares_at_the_fermi_level_percent": {"La 5d": 64, "Pd 4d": 8, "La 4f": 7, "the rest": 21}, "states_at_the_fermi_level_per_eV_per_atom_of_its_element": {"La 5d": 1.09, "La 4f": 0.12, "Pd 4d": 0.2}}, "structure": {"cell": {"a": 3.726, "c": 11.706}, "sites": [["La", "1a", 0, 0, 0], ["La", "2g", 0, 0, 0.3025], ["Mg", "1d", 0.5, 0.5, 0.5], ["Pd", "2h", 0.5, 0.5, 0.1598]], "relaxed_in": "r²SCAN", "starting_structure": "a calculated one from the Alexandria database"}, "ground_state": {"method": "r²SCAN", "program": "our DFT code", "energy_above_hull_meV_per_atom": 90, "magnetic_order": "none"}, "notes_on_the_results": {"notes": ["Within 1.5 eV of the Fermi level the density of states, per eV and atom and averaged over about 0.1 eV, is highest (2.17) at the upper end of that range. Within 1.5 eV of the Fermi level it is lowest (0.13) at −1.45 eV."]}, "run_times": {"this_property": ["Our DFT code, r²SCAN single point with density of states (6 atoms, 300 k-points, 1,944-point k-mesh for the density of states): 32 s on 4 vCPUs (AMD EPYC)."]}}